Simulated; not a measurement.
{"formula": "TlSrLaBr6", "space_group": "P-31c", "property": "refractive index and optical absorption", "method": {"name": "r²SCAN with spin–orbit coupling, by independent particles, with the shift that would give HSE06's gap without the coupling, and without excitons, local fields or phonons", "program": "dft", "known_error": "In our tests it missed 15 measured gaps of compounds of Tl, Pb or Bi by 0.4 eV on average, mostly too low, and eight refractive indices were 4% too high."}, "notes": ["Each transition is smeared by 0.1 eV, which limits how well an onset is placed.", "r²SCAN misplaces the f levels of La, so the transitions from or to them are unreliable.", "In our tests on five halides of Tl or Pb, HSE06's gap with the coupling was 0.4 to 1.0 eV narrower than the measured one.", "The remaining notes are on the crystal's structure and ground state.", "Without spin–orbit coupling, the gap in r²SCAN+rVV10 of a halide of Tl or Pb is typically about 10% too narrow.", "With spin–orbit coupling a gap in r²SCAN+rVV10 is usually too narrow, so it needn't be nearer the real one than the gap without."], "structure": {"cell": {"a": 7.787, "c": 13.344}, "sites": [["Tl", "2b", 0, 0, 0], ["Sr", "2c", "1/3", "2/3", 0.25], ["La", "2d", "2/3", "1/3", 0.25], ["Br", "12i", 0.0089, 0.3677, 0.6257]], "relaxed_in": "r²SCAN+rVV10", "starting_structure": "a calculated one from the Alexandria database"}, "values": {"refractive_index_at_long_wavelengths": 1.81, "electronic_permittivity": 3.26, "refractive_index_at_589_nm": 1.85, "refractive_index_at_589_nm_by_polarisation": {"across c": 1.86, "along c": 1.83}, "birefringence_at_long_wavelengths": 0.029, "birefringence_at_589_nm": 0.031, "abbe_number": 27, "onset_of_direct_absorption_at_1_per_μm_eV": 4.85, "onset_above_band_gap_eV": 0.41, "onset_of_direct_absorption_at_10_per_μm_eV": 5.18, "direct_absorption_at_589_nm_per_μm": 0, "efficiency_of_an_ideal_solar_cell_0.5_μm_thick_by_direct_absorption_percent": 0.0}, "ground_state": {"method": "r²SCAN+rVV10", "program": "dft", "energy_above_hull_meV_per_atom": 88, "magnetic_order": "none"}, "notes_on_the_results": {"notes": ["Every transition is moved up by 1.01 eV, which without the coupling would make the least direct gap 4.76 eV, as in HSE06. The coupling narrows r²SCAN's least direct gap by 0.12 eV, to 3.63 eV, which the shift makes 4.64 eV. It narrows r²SCAN's band gap by 0.12 eV, and the same change turns the 4.56 eV in HSE06 into 4.45 eV.", "Some polarisation reaches 1 per μm at 4.80 eV, and at 4.88 eV all of them do, a spread of 0.08 eV. By axis, it is first reached at 4.88 eV across c and 4.80 eV along c.", "Up to 12 eV, the mean ε₂, smoothed by 0.1 eV, has peaks of 4.1 at 6.9 eV and 3.7 at 8.3 eV.", "Without the coupling, by the same functional and shift, absorption would reach 1 per μm at 4.97 eV, which is 0.41 eV above its band gap of 4.56 eV; the spread between polarisations would be 0.11 eV; the index at 589 nm would be 1.84; the Abbe number would be 28.3; a film's efficiency would be 0.0%."]}, "run_times": {"this_property": ["r²SCAN single point, 2 runs (18 atoms): 9 s (18 k-points) and 11 s (75 k-points) on 4 vCPUs (AMD EPYC).", "r²SCAN single point with band energies, 2 runs (18 atoms, 18 k-points): 9 s (bands at 30 k-points) and 17 s (bands at 31 k-points) on 16 vCPUs (Intel Xeon).", "HSE06 single point with band energies (18 atoms, 12 k-points, bands at 2 k-points): 16 s on 16 vCPUs (AMD EPYC).", "r²SCAN+SOC single point with band energies (18 atoms, 18 k-points, with a search for the band edges over many further k-points): 11 s on 16 vCPUs (AMD EPYC).", "r²SCAN+SOC single point with independent-particle optics (18 atoms, 48 k-points, 1,296-point k-mesh for the optics, 454 bands): 11 min on 16 vCPUs (AMD EPYC).", "r²SCAN single point with independent-particle optics (18 atoms, 48 k-points, 1,296-point k-mesh for the optics, 227 bands): 50 s on 16 vCPUs (AMD EPYC).", "r²SCAN single point with independent-particle optics (18 atoms, 48 k-points, 227 bands, k·p interpolation between the k-points): 67 s on 4 vCPUs (AMD EPYC).", "Together these used 3.5 vCPU-hours."]}}